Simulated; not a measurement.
{"material": "amorphous Si₄₆Al₃₃Ge₂₁ oxide", "family": "silicate glasses and oxynitrides", "design": {"base": "Si", "second": "Al", "second_percent": 33, "third": "Ge", "third_percent": 21, "fourth": null, "fourth_percent": 0, "nitrogen": 0}, "nominal_atomic_percent": {"Al": 11.64, "Ge": 7.41, "O": 64.73, "Si": 16.23}, "method": "One cell of this glass, which learned potentials quenched from the melt and DFT then relaxed. One cell's values scatter about the glass's. Springs kept the hot anions from pairing. So fast a quench leaves more disorder than a real glass has, and the composition may really crystallise or unmix. VASP then calculated the cells in r²SCAN+rVV10 at one k-point, without spin. A cell counts as relaxed if no force is over 0.15 eV/Å. A learned potential proposes how the ions follow a strain or a field, and directions in which it slides are pinned. That can leave one cell's modulus a fifth too high. The moduli are Voigt's averages, an upper bound. Neighbours are counted within 1.32 times the cation's usual distance to its three nearest anions, and their means are over the cations. The mean bond length averages each kind of bond's median. The formation energy is from the elements' crystals and molecules, whose runs had their own cutoff and k-meshes, with no correction. The electrons' responses are plain r²SCAN's. The spectrum is of independent electrons on a finer mesh, with the empty bands raised by HSE06's shift. Tauc's line is fitted where α is 30,000 to 100,000 per cm, and no gap is given where it ends well below the cells' lowest transitions. The index is at 633 nm, from ε∞ in a finite field, with that spectrum's dispersion.", "check_against_measurements": {"summary": "Against measurements on dense films and bulk glasses of oxides and oxynitrides, this method's mean error, and its root-mean-square error in a change, were: density 1% low and 5% (45 cases); Young's modulus 18% low and 21% (29 cases); index 1% high and 3% (34 cases); dielectric constant κ 3% low and 37% (76 cases); Tauc gap 13% low and 23% (31 cases, and 1 with no value). Over amorphous materials of all sorts, they were 1% high and 2% for 50 bond lengths, and 1% high and 13% for 53 coordination numbers. No formation energy or thermal conductivity was compared.", "properties": {"density": {"bar": "met", "least_change_taken_as_resolved": "12%"}, "Young's modulus": {"bar": "missed, with an error in a change of 21% (23% among films), against a bar of 11% and 64% for predicting no change", "least_change_taken_as_resolved": "26%"}, "refractive index": {"bar": "missed, with an error in a change of 4.1% among films, against a bar of 3.5% and 19% for predicting no change", "least_change_taken_as_resolved": "7%"}, "dielectric constant κ": {"bar": "missed, with an error in a change of 37% (45% among films), against a bar of 15% and 90% for predicting no change", "least_change_taken_as_resolved": "45%"}, "Tauc gap": {"bar": "missed, with an error in a change of 23%, against a bar of 9% and 39% for predicting no change", "least_change_taken_as_resolved": "26%"}, "mean bond length": {"bar": "missed, with an error in a change of 2.7% among films, against a bar of 2% and 22% for predicting no change", "least_change_taken_as_resolved": "4%"}, "mean coordination number": {"bar": "missed, with an error in a change of 13% (15% among films), against a bar of 10% and 69% for predicting no change", "least_change_taken_as_resolved": "17%"}}}, "atoms_in_the_cell": {"Al": 12, "Ge": 8, "O": 66, "Si": 16}, "density_g_per_cm3": 2.64, "youngs_modulus_gpa": 60.76, "mean_coordination": 4.083, "mean_bond_length_angstrom": 1.699, "formation_energy_ev_per_atom": -2.7, "static_dielectric_constant": 5.291, "refractive_index": 1.52, "tauc_gap_ev": 5.651, "bulk_modulus_gpa": 40.091, "shear_modulus_gpa": 24.355, "electronic_dielectric_constant": 2.281, "hse06_gap_between_levels_at_gamma_ev": 5.36, "failures": [], "structure_from_the_learned_potential": {"cubic_cell_side_angstrom": 11.494, "positions_angstrom": {"Al": [[6.021, 3.085, 2.454], [5.45, 7.942, 5.697], [10.042, 7.924, 2.24], [2.517, 9.925, 2.308], [10.089, 5.318, 4.287], [9.204, 11.171, 8.846], [9.324, 0.964, 0.21], [4.075, 1.153, 0.829], [2.321, 5.316, 11.134], [5.142, 4.558, 5.054], [9.063, 10.232, 6.34], [11.065, 1.09, 5.087]], "Ge": [[4.388, 1.503, 6.192], [0.154, 10.296, 7.166], [8.465, 7.904, 4.678], [8.793, 2.452, 3.577], [9.901, 9.651, 0.066], [10.262, 3.484, 1.513], [9.879, 5.09, 10.239], [1.596, 3.062, 0.779]], "O": [[10.313, 3.797, 9.18], [4.576, 3.167, 5.835], [2.823, 4.422, 1.303], [1.118, 4.061, 10.958], [3.764, 5.175, 10.263], [6.477, 3.514, 0.878], [6.582, 3.534, 9.732], [4.771, 6.119, 6.022], [9.441, 8.615, 5.854], [9.933, 1.215, 8.657], [2.502, 9.799, 4.069], [11.231, 7.003, 1.375], [1.404, 7.458, 4.394], [5.819, 9.368, 6.635], [10.871, 6.487, 10.205], [2.451, 1.636, 0.583], [0.837, 1.691, 6.094], [7.834, 1.609, 11.099], [5.793, 8.646, 1.485], [11.263, 0.487, 3.488], [8.302, 5.622, 9.805], [7.301, 4.846, 7.501], [5.918, 10.701, 3.216], [0.396, 3.171, 2.035], [10.7, 1.944, 11.058], [11.371, 8.921, 10.964], [10.217, 9.89, 8.085], [3.715, 11.242, 2.013], [0.272, 5.081, 4.453], [10.103, 11.089, 1.214], [4.92, 4.313, 3.194], [2.138, 5.776, 6.276], [1.289, 11.297, 7.955], [2.836, 5.409, 3.781], [7.72, 8.768, 3.364], [4.11, 0.648, 4.654], [9.463, 6.862, 3.589], [7.864, 10.734, 7.795], [5.269, 8.225, 4.015], [0.871, 2.209, 8.768], [1.732, 6.911, 11.173], [1.041, 10.501, 1.709], [5.719, 0.599, 6.877], [7.212, 7.069, 5.722], [6.851, 4.664, 4.934], [4.947, 1.681, 2.35], [5.918, 6.132, 9.165], [3.156, 8.64, 1.398], [8.996, 8.484, 0.915], [4.565, 7.656, 10.823], [3.593, 6.928, 8.345], [9.512, 4.093, 3.106], [9.32, 1.995, 1.853], [5.186, 1.598, 11.098], [9.24, 5.392, 5.774], [9.109, 10.857, 10.553], [9.634, 2.088, 4.991], [10.571, 11.133, 5.987], [3.127, 1.508, 7.388], [1.042, 9.086, 6.335], [3.405, 8.121, 6.013], [4.392, 6.39, 1.668], [7.683, 10.807, 5.404], [9.627, 4.615, 0.428], [10.6, 9.351, 3.085], [7.116, 2.346, 3.564]], "Si": [[3.72, 5.187, 2.452], [1.589, 5.892, 4.717], [7.019, 4.958, 9.098], [10.863, 2.286, 9.428], [2.08, 8.726, 5.146], [3.389, 6.647, 6.793], [6.623, 10.768, 6.635], [4.724, 0.279, 3.226], [6.523, 2.543, 11.056], [4.455, 6.49, 9.694], [0.197, 7.33, 11.354], [11.178, 10.738, 2.501], [1.516, 1.38, 7.52], [4.455, 7.873, 0.94], [7.678, 5.421, 6.062], [6.161, 9.088, 3.004]]}}, "structure_relaxed_by_dft": {"cubic_cell_side_angstrom": 11.487, "positions_angstrom": {"Al": [[6.013, 3.083, 2.45], [5.451, 7.927, 5.685], [10.057, 7.912, 2.242], [2.517, 9.918, 2.306], [10.081, 5.31, 4.278], [9.182, 11.174, 8.853], [9.317, 0.961, 0.221], [4.071, 1.142, 0.813], [2.319, 5.303, 11.131], [5.152, 4.555, 5.042], [9.072, 10.21, 6.365], [11.05, 1.095, 5.095]], "Ge": [[4.382, 1.503, 6.183], [0.157, 10.302, 7.175], [8.468, 7.907, 4.669], [8.773, 2.442, 3.583], [9.903, 9.645, 0.077], [10.24, 3.468, 1.509], [9.869, 5.094, 10.244], [1.579, 3.058, 0.789]], "O": [[10.299, 3.8, 9.182], [4.579, 3.166, 5.819], [2.818, 4.417, 1.301], [1.092, 4.071, 10.966], [3.762, 5.156, 10.258], [6.474, 3.508, 0.874], [6.578, 3.533, 9.718], [4.772, 6.108, 6.008], [9.449, 8.598, 5.856], [9.941, 1.209, 8.666], [2.507, 9.801, 4.067], [11.261, 7.006, 1.384], [1.377, 7.472, 4.402], [5.813, 9.348, 6.63], [10.859, 6.496, 10.212], [2.451, 1.64, 0.579], [0.829, 1.688, 6.108], [7.846, 1.618, 11.072], [5.792, 8.646, 1.472], [11.251, 0.498, 3.493], [8.293, 5.622, 9.792], [7.291, 4.839, 7.483], [5.914, 10.701, 3.206], [0.38, 3.163, 2.048], [10.694, 1.956, 11.071], [11.379, 8.925, 10.964], [10.192, 9.896, 8.074], [3.712, 11.23, 1.999], [0.273, 5.076, 4.414], [10.098, 11.086, 1.223], [4.915, 4.309, 3.19], [2.131, 5.767, 6.256], [1.274, 11.307, 7.988], [2.839, 5.444, 3.765], [7.716, 8.763, 3.352], [4.093, 0.649, 4.643], [9.467, 6.856, 3.582], [7.849, 10.736, 7.802], [5.261, 8.221, 4.005], [0.88, 2.228, 8.784], [1.748, 6.906, 11.148], [1.04, 10.499, 1.715], [5.72, 0.594, 6.851], [7.207, 7.061, 5.701], [6.859, 4.664, 4.91], [4.934, 1.684, 2.336], [5.908, 6.125, 9.148], [3.153, 8.62, 1.415], [9.002, 8.466, 0.92], [4.559, 7.647, 10.809], [3.586, 6.909, 8.333], [9.492, 4.082, 3.108], [9.294, 1.979, 1.855], [5.193, 1.586, 11.083], [9.245, 5.388, 5.77], [9.111, 10.857, 10.56], [9.617, 2.087, 5.003], [10.573, 11.12, 5.978], [3.129, 1.51, 7.39], [1.073, 9.102, 6.358], [3.406, 8.103, 5.997], [4.408, 6.377, 1.65], [7.695, 10.766, 5.41], [9.607, 4.623, 0.441], [10.592, 9.348, 3.086], [7.09, 2.331, 3.57]], "Si": [[3.722, 5.186, 2.444], [1.581, 5.9, 4.697], [7.014, 4.956, 9.08], [10.86, 2.293, 9.437], [2.081, 8.729, 5.148], [3.385, 6.629, 6.78], [6.622, 10.748, 6.632], [4.714, 0.284, 3.214], [6.524, 2.543, 11.039], [4.447, 6.476, 9.684], [0.215, 7.332, 11.348], [11.17, 10.74, 2.508], [1.516, 1.391, 7.534], [4.455, 7.863, 0.934], [7.681, 5.42, 6.049], [6.156, 9.085, 2.995]]}}, "run_times": ["melt and quench on the learned potential PET-MAD-S 1.6 (with VASP's single points, to correct its pressure), 6 runs (97 to 102 atoms): 6,846 to 8,153 s each on 4 vCPUs (AMD EPYC).", "r²SCAN+rVV10 relaxation in VASP, 6 runs (97 to 102 atoms): 426 to 1,201 s each on 16 vCPUs (AMD EPYC, Intel Xeon).", "r²SCAN response to a field in VASP, 4 runs (99 to 102 atoms): 1,570 to 2,374 s each on 16 vCPUs (AMD EPYC).", "r²SCAN+rVV10 force constants in VASP, 4 runs (99 to 102 atoms): 1,081 to 1,511 s each on 16 vCPUs (AMD EPYC, Intel Xeon).", "r²SCAN+rVV10 elastic constants in VASP, 6 runs (97 to 102 atoms): 1,510 to 2,829 s each on 16 vCPUs (AMD EPYC, Intel Xeon).", "HSE06 levels in VASP, 4 runs (99 to 102 atoms): 152 to 288 s each on 16 vCPUs (AMD EPYC).", "r²SCAN optical spectrum in VASP, 4 runs (99 to 102 atoms): 500 to 932 s each on 16 vCPUs (AMD EPYC).", "r²SCAN response to a field in VASP (again, by damped steps, as the Born charges had missed their sum rule) (102 atoms): 2,623 s on 16 vCPUs (AMD EPYC)."]}